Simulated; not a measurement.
{"formula": "SrVHTeO6", "space_group": "P2_1/c", "property": "phonon spectrum", "method": {"name": "harmonic phonons by finite displacements in r²SCAN", "program": "The DFT code for the forces and phonopy 4.13 for the interpolation, with our own scripts for the force constants and sums", "known_error": "In our tests of r²SCAN on insulators without moments, the highest optical frequency at Γ, without any longitudinal shift, was typically 1.3% from the measured one (91 crystals) and the entropy at 298 K 1.2% (62), with nine in ten within about 6 and 4%, but one soft polar mode was 30% too low."}, "notes": ["The force constants are from frozen waves at 8 distinct wavevectors, on a superlattice that is at least 13 Å across.", "The LO–TO splitting is from Born charges and ε∞ found by perturbation theory with r²SCAN.", "The optical frequencies at Γ are without the shift of the longitudinal modes.", "The sums over the modes are given whether or not the crystal survives to each temperature, and leave out anharmonicity and thermal expansion.", "An instability between the calculated wavevectors could be missed, as could a weak one to a uniform strain.", "The Debye temperature is that of a Debye spectrum with the same mean frequency, and can lie far from the usual one, which rests on the sound waves.", "The dispersion's lines are in the reciprocal axes of the conventional cell, and run from Γ up to the wave that doubles the primitive cell. A point with * is interpolated, which is least sure for the lowest branches, and can make a real mode imaginary. At ζ = 0 the longitudinal modes have their shift for that direction. Only the lowest and the highest modes are listed, and … stands for the rest.", "Wavevectors q are in the reciprocal axes of the conventional cell.", "The values leave out spin–orbit coupling.", "The remaining notes are on the crystal's structure and ground state.", "In our tests on thirteen oxides of pentavalent V, the gap in r²SCAN was from 13% narrower than the measured one to 30% wider, and more often wider."], "values": {"has_imaginary_modes": false, "highest_frequency_cm-1": 3203, "optical_frequencies_at_gamma_cm-1": [52, 54, 58, 62, 65, 75, 80, 82, 86, 92, 97, 100, 102, 104, 107, 108, 118, 123, 128, 129, 130, 130, 137, 140, 141, 143, 148, 151, 153, 153, 154, 159, 166, 168, 170, 176, 177, 179, 184, 184, 186, 190, 195, 200, 202, 217, 226, 231, 234, 259, 262, 263, 268, 270, 281, 288, 306, 329, 334, 336, 338, 345, 346, 349, 353, 355, 358, 365, 366, 366, 369, 369, 377, 386, 394, 406, 412, 455, 456, 467, 469, 590, 599, 600, 617, 692, 701, 709, 710, 710, 714, 722, 723, 737, 738, 739, 745, 811, 818, 832, 833, 881, 882, 906, 908, 919, 926, 935, 940, 1214, 1217, 1227, 1229, 3141, 3142, 3174, 3176], "highest_longitudinal_frequency_at_gamma_cm-1": 3203, "frequencies_at_zone_boundary_cm-1": {"q = (0, 0, 1/2)": [32, 32, 33, 33, 46, 46, 71, 71, 71, 71, 84, 84, 91, 91, 99, 99, 109, 109, 115, 115, 123, 123, 134, 134, 136, 136, 141, 141, 147, 147, 154, 154, 160, 160, 162, 162, 172, 172, 174, 174, 182, 182, 189, 189, 196, 196, 200, 200, 227, 227, 233, 233, 260, 260, 269, 269, 274, 274, 306, 306, 328, 328, 343, 343, 347, 347, 348, 348, 358, 358, 360, 360, 370, 370, 374, 374, 390, 390, 411, 411, 455, 455, 471, 471, 594, 594, 620, 620, 696, 696, 708, 708, 714, 714, 721, 721, 738, 738, 743, 743, 818, 818, 842, 842, 882, 882, 908, 908, 931, 931, 942, 942, 1217, 1217, 1228, 1228, 3141, 3141, 3180, 3180], "q = (1/2, 0, 0)": [42, 44, 49, 56, 59, 60, 65, 69, 70, 85, 88, 88, 98, 99, 101, 110, 111, 113, 114, 118, 118, 124, 126, 127, 132, 138, 142, 144, 144, 148, 148, 150, 150, 154, 157, 163, 166, 171, 178, 180, 184, 185, 185, 190, 192, 200, 202, 208, 217, 225, 231, 231, 254, 261, 269, 270, 274, 284, 291, 298, 333, 337, 337, 339, 344, 348, 354, 354, 358, 358, 358, 363, 367, 373, 376, 379, 391, 398, 398, 404, 458, 463, 465, 467, 592, 600, 600, 602, 694, 702, 708, 708, 710, 711, 718, 722, 734, 742, 742, 779, 811, 821, 824, 834, 885, 888, 914, 919, 925, 927, 950, 962, 1216, 1218, 1227, 1228, 3141, 3142, 3176, 3198], "q = (1/2, 0, 1/2)": [48, 48, 54, 54, 62, 62, 65, 65, 72, 72, 92, 92, 98, 98, 105, 105, 106, 106, 118, 118, 122, 122, 125, 125, 139, 139, 142, 142, 148, 148, 151, 151, 153, 153, 158, 158, 167, 167, 176, 176, 182, 182, 188, 188, 199, 199, 205, 205, 221, 221, 232, 232, 256, 256, 271, 271, 279, 279, 294, 294, 336, 336, 337, 337, 347, 347, 351, 351, 356, 356, 364, 364, 369, 369, 376, 376, 395, 395, 402, 402, 460, 460, 467, 467, 597, 597, 600, 600, 700, 700, 706, 706, 711, 711, 720, 720, 736, 736, 759, 759, 816, 816, 832, 832, 886, 886, 920, 920, 924, 924, 954, 954, 1217, 1217, 1227, 1227, 3141, 3141, 3185, 3185], "q = (0, 1/2, 0)": [51, 51, 59, 59, 66, 66, 79, 79, 85, 85, 90, 90, 102, 102, 105, 105, 108, 108, 110, 110, 114, 114, 121, 121, 129, 129, 136, 136, 140, 140, 152, 152, 160, 160, 167, 167, 174, 174, 184, 184, 192, 192, 199, 199, 211, 211, 214, 214, 254, 254, 262, 262, 275, 275, 282, 282, 297, 297, 314, 314, 335, 335, 343, 343, 350, 350, 352, 352, 360, 360, 364, 364, 372, 372, 383, 383, 393, 393, 399, 399, 437, 437, 449, 449, 595, 595, 605, 605, 701, 701, 717, 717, 721, 721, 729, 729, 775, 775, 785, 785, 820, 820, 842, 842, 896, 896, 899, 899, 923, 923, 931, 931, 1214, 1214, 1228, 1228, 3142, 3142, 3179, 3179], "q = (0, 1/2, 1/2)": [52, 52, 60, 60, 66, 66, 73, 73, 90, 90, 93, 93, 97, 97, 100, 100, 107, 107, 114, 114, 118, 118, 122, 122, 124, 124, 134, 134, 148, 148, 151, 151, 162, 162, 166, 166, 174, 174, 180, 180, 193, 193, 199, 199, 212, 212, 214, 214, 252, 252, 264, 264, 274, 274, 282, 282, 297, 297, 314, 314, 335, 335, 342, 342, 350, 350, 354, 354, 357, 357, 358, 358, 379, 379, 379, 379, 396, 396, 398, 398, 438, 438, 447, 447, 597, 597, 603, 603, 701, 701, 717, 717, 725, 725, 725, 725, 777, 777, 782, 782, 830, 830, 832, 832, 895, 895, 899, 899, 927, 927, 929, 929, 1215, 1215, 1228, 1228, 3142, 3142, 3178, 3178], "q = (1/2, 1/2, 0)": [60, 60, 67, 67, 76, 76, 82, 82, 85, 85, 90, 90, 95, 95, 103, 103, 109, 109, 115, 115, 123, 123, 125, 125, 130, 130, 135, 135, 142, 142, 152, 152, 155, 155, 162, 162, 176, 176, 178, 178, 191, 191, 200, 200, 208, 208, 220, 220, 252, 252, 257, 257, 278, 278, 284, 284, 305, 305, 310, 310, 331, 331, 342, 342, 348, 348, 356, 356, 359, 359, 366, 366, 374, 374, 379, 379, 388, 388, 391, 391, 438, 438, 448, 448, 596, 596, 600, 600, 696, 696, 716, 716, 720, 720, 730, 730, 767, 767, 780, 780, 808, 808, 844, 844, 902, 902, 910, 910, 926, 926, 935, 935, 1216, 1216, 1227, 1227, 3142, 3142, 3179, 3179], "q = (1/2, 1/2, 1/2)": [60, 60, 64, 64, 79, 79, 81, 81, 88, 88, 95, 95, 95, 95, 103, 103, 105, 105, 113, 113, 122, 122, 128, 128, 131, 131, 131, 131, 147, 147, 148, 148, 155, 155, 160, 160, 177, 177, 180, 180, 190, 190, 199, 199, 207, 207, 222, 222, 253, 253, 255, 255, 279, 279, 283, 283, 305, 305, 311, 311, 332, 332, 338, 338, 348, 348, 351, 351, 368, 368, 369, 369, 373, 373, 379, 379, 388, 388, 389, 389, 438, 438, 447, 447, 596, 596, 600, 600, 696, 696, 716, 716, 722, 722, 726, 726, 770, 770, 778, 778, 808, 808, 843, 843, 904, 904, 907, 907, 929, 929, 933, 933, 1216, 1216, 1227, 1227, 3142, 3142, 3179, 3179]}, "dispersion_cm-1": {"(ζ, 0, 0)": {"ζ = 0": [0, 0, 0, 52, 54, 58, 62, 65, 75, 80, 82, 86, 92, 97, 100, 102, 104, "…", 1229, 3141, 3142, 3176, 3200], "ζ = 1/4*": [27, 27, 48, 52, 57, 60, 62, 66, 72, 83, 86, 89, 93, 96, 103, "…", 1228, 3141, 3142, 3176, 3199], "ζ = 1/2": [42, 44, 49, 56, 59, 60, 65, 69, 70, 85, 88, 89, 98, 99, 101, "…", 1228, 3141, 3142, 3176, 3198]}, "(0, ζ, 0)": {"ζ = 0": [0, 0, 0, 52, 54, 59, 62, 65, 75, 80, 83, 86, 92, 97, 100, 102, 104, "…", 1229, 3141, 3142, 3174, 3189], "ζ = 1/4*": [23, 32, 49, 55, 59, 71, 75, 78, 81, 83, 84, 88, 98, 99, 99, "…", 1228, 3141, 3142, 3175, 3185], "ζ = 1/2": [51, 51, 59, 59, 66, 66, 79, 79, 85, 85, 90, 90, 102, 102, 105, 105, 108, 108, 110, 110, 114, 114, 121, 121, 129, 129, 136, 136, 140, 140, "…", 931, 931, 1214, 1214, 1228, 1228, 3142, 3142, 3179, 3179]}, "(0, 0, ζ)": {"ζ = 0": [0, 0, 0, 52, 54, 58, 62, 65, 75, 80, 82, 86, 92, 97, 100, 102, 104, "…", 1229, 3141, 3142, 3176, 3184], "ζ = 1/4*": [17, 17, 25, 45, 46, 56, 66, 67, 74, 77, 83, 86, 91, 93, 99, "…", 1229, 3141, 3142, 3177, 3182], "ζ = 1/2": [32, 32, 33, 33, 46, 46, 71, 71, 71, 71, 84, 84, 91, 91, 99, 99, 109, 109, 115, 115, 123, 123, 134, 134, 136, 136, 141, 141, 147, 147, "…", 942, 942, 1217, 1217, 1228, 1228, 3141, 3141, 3180, 3180]}}, "density_of_states": {"bin_width_cm-1": 200, "percent_of_modes": [37, 29, 6, 12, 10, 0, 3, 0, 0, 0, 0, 0, 0, 0, 0, 3, 0]}, "mean_frequency_cm-1": 482, "mean_frequency_by_element_cm-1": {"Sr": 128, "V": 420, "H": 1618, "Te": 170, "O": 415}, "debye_temperature_of_the_mean_frequency_K": 925, "widest_gap_cm-1": 1911, "branch_groups": [{"branches": 60, "range_cm-1": [0, 315], "kinetic_energy_percent": {"O": 53, "Sr": 20, "Te": 17}}, {"branches": 20, "range_cm-1": [327, 418], "kinetic_energy_percent": {"O": 88}}, {"branches": 4, "range_cm-1": [437, 475], "kinetic_energy_percent": {"O": 73, "V": 22}}, {"branches": 4, "range_cm-1": [590, 623], "kinetic_energy_percent": {"O": 86, "Te": 10}}, {"branches": 16, "range_cm-1": [692, 852], "kinetic_energy_percent": {"O": 62, "H": 23, "V": 12}}, {"branches": 8, "range_cm-1": [881, 964], "kinetic_energy_percent": {"O": 77, "V": 22}}, {"branches": 2, "range_cm-1": [1214, 1219], "kinetic_energy_percent": {"H": 95}}, {"branches": 2, "range_cm-1": [1227, 1229], "kinetic_energy_percent": {"H": 95}}, {"branches": 2, "range_cm-1": [3140, 3142], "kinetic_energy_percent": {"H": 94}}, {"branches": 2, "range_cm-1": [3174, 3203], "kinetic_energy_percent": {"H": 94}}], "zero_point_energy_meV_per_atom": 89.7, "vibrational_free_energy_meV_per_atom": {"50 K": 89, "100 K": 87, "200 K": 76, "298 K": 58, "600 K": -32, "1000 K": -203}, "vibrational_entropy_J_per_K_mol_atoms": {"50 K": 2.0, "100 K": 6.5, "200 K": 14.6, "298 K": 21.1, "600 K": 35.0, "1000 K": 46.6}, "isochoric_heat_capacity_J_per_K_mol_atoms": {"50 K": 4.0, "100 K": 8.9, "200 K": 14.6, "298 K": 17.7, "600 K": 21.8, "1000 K": 23.3}, "isochoric_specific_heat_at_298_K_J_per_g_K": 0.488, "mean_on_site_force_constant_N_per_m": {"Sr": 101, "V": 811, "H": 223, "Te": 434, "O": 252}, "rms_displacement_along_one_axis_at_298_K_Å": {"Sr": 0.102, "V": 0.092, "H": 0.165, "Te": 0.098, "O": 0.123}, "rms_displacement_along_one_axis_at_0_K_Å": {"Sr": 0.042, "V": 0.04, "H": 0.131, "Te": 0.037, "O": 0.065}, "rms_displacement_by_axis_at_298_K_Å": {"Sr": {"a": 0.1, "b": 0.099, "c": 0.102}, "V": {"a": 0.085, "b": 0.084, "c": 0.103}, "H": {"a": 0.194, "b": 0.142, "c": 0.158}, "Te": {"a": 0.09, "b": 0.089, "c": 0.109}, "O": {"a": 0.124, "b": 0.115, "c": 0.127}}}, "structure": {"cell": {"a": 7.011, "b": 6.848, "c": 12.049, "beta": 101.08}, "sites": [["Sr", "4e", 0.0958, 0.0201, 0.3377], ["V", "4e", 0.3429, 0.1605, 0.6407], ["H", "4e", 0.0844, 0.5409, 0.4075], ["Te", "4e", 0.3055, 0.6592, 0.5784], ["O", "4e", 0.0855, 0.6377, 0.641], ["O", "4e", 0.1648, 0.661, 0.4224], ["O", "4e", 0.2109, 0.1922, 0.7399], ["O", "4e", 0.22, 0.5178, 0.0516], ["O", "4e", 0.3487, 0.1239, 0.0591], ["O", "4e", 0.4371, 0.5751, 0.8024]], "relaxed_in": "r²SCAN", "starting_structure": "a calculated one from the Materials Cloud three-dimensional crystals database, as copied in the data set Massive Atomic Diversity"}, "ground_state": {"method": "r²SCAN", "program": "dft", "energy_above_hull_meV_per_atom": 0, "magnetic_order": "none"}, "notes_on_the_results": {"notes": ["The zone's boundary is listed only where a wave doubles the cell. The softest mode there has 34% of its kinetic energy on Te, 28% on Sr, 25% on O and 13% on V, and moves the atoms mostly along a."]}, "run_times": {"this_property": ["r²SCAN single point, 271 runs: from 18 s (40 atoms, 32 k-points) to 92 s (80 atoms, 16 k-points) on 16 vCPUs, summing to 3.8 h.", "r²SCAN DFPT permittivity and Born charges with their ground state (40 atoms, 18 k-points, further k-points of its own for the field's response): 49 s on 16 vCPUs (Intel Xeon).", "phonopy, phonon spectrum and thermal properties from given force constants (40 atoms): 11 s on 4 vCPUs (AMD EPYC).", "phonopy, phonon density of states from given force constants (40 atoms): 4 s on 4 vCPUs (AMD EPYC).", "phonopy, phonon dispersion from given force constants (40 atoms): 2 s on 4 vCPUs (AMD EPYC).", "Together these used 61 vCPU-hours."]}}